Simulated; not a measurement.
{"material": "amorphous Hf₂Si₂O₅N₂", "defect": "C in place of O", "method": "These results are calculated by density functional theory, in the hybrid HSE06 unless a key names another functional. The film is modelled by 6 periodic cells, with no surface, which were chosen from 12 for a low energy, a wide gap and few dangling bonds. First the learned potential PET-MAD-S 1.6 quenched them from the melt at about 70 K/ps, with springs to keep hot anions from pairing. r²SCAN then aged each by keeping whichever of over 100 local disturbances lowered it, and r²SCAN+rVV10 relaxed it to zero stress. Plain r²SCAN then relaxed its atoms once more. Each site is a random O atom of a cell. The film only relaxes about the defect, and isn't melted or annealed with it, so an impurity that was there during growth may be bonded otherwise. Our plane-wave PAW DFT code relaxed each charge at fixed volume and spin, first in r²SCAN (500 eV) from distorted starts and from the neighbouring charges' structures, and then in HSE06 (450 eV) from the best of those, at Γ. Spin–orbit coupling and zero-point motion are left out. Charged cells have Kumagai and Oba's correction, and vertical levels that of Gake et al., both in our own code, with the film's dielectric constants from perturbation theory in r²SCAN, at Γ in one to three of its cells.", "known_error": "In our tests, mostly on vacancies, H and main-group guests in oxides and nitrides, a site's thermodynamic level in HSE06 moved by 0.05 eV in VASP at the same structures (root mean square), by 0.2 in a cell four times as large, and by 0.2 with 60% more starts, which moved a mean of six sites by 0.1. Most hardly moved, and a few by 1 eV or more. Those starts moved HSE06's vertical levels by 0.4 eV, and formation energies in both HSE06 and r²SCAN by 0.2, apart from two sites in Si₃N₄. Where we compared them, HSE06's gaps of such cells lay from about 1.5 eV under measured ones (SiO₂ and AlN) to about 1 over (Nb₂O₅), so whether a level near an edge is in a real film's gap isn't settled.", "check_against_measurements": "We found no measured level of an identified defect in an amorphous nitride. In HSE06, eleven vertical levels in amorphous oxides were 0.9 eV from measured absorption, photoemission and detrapping energies (root mean square), which misses our bar of 0.6, though an absorption also has the attraction that these leave out. The error in a change was 1.2 eV, against 2.1 for predicting none. HSE06's thermodynamic levels in two silicate glasses failed against redox potentials in melts: under 80% of pairs were in order, and changes were worse than predicting none. A melt compensates each charge and these cells don't, and the errors follow the defect's charge, by about 1 eV for each unit.", "definitions": "A level is the Fermi level at which two relaxed charges are equal in energy, whatever barrier lies between them. A vertical level keeps the atoms of its first charge, and has no attraction between electron and hole. Each method's edges are its own highest filled and lowest empty levels of the same cell with nothing added. They can be tail states, and they and the film's own traps can lie on the miscoordinated atoms that a fast quench leaves. U is the level at which a charge gains an electron less that at which it loses one. It is given only at sites where every carrier is on or beside the defect, so its mean needn't be the difference of the mean levels. A carrier counts as spread if under about half of it lies in a sphere of 15 atoms' volume. So small a cell can't hold a shallow, hydrogen-like state. A state with no unpaired electron is spin-restricted. Each method has its own state of each charge, which is the lowest that it found, except that one with a spread carrier has to be 0.7 eV lower to count, and one with a carrier trapped elsewhere 0.5 eV. Charges that weren't tried can be lower, as the film itself can trap further carriers. A bond is any contact within 0.45 Å of the covalent radii's sum that no third atom bridges at over 80°. Formation energies have the Fermi level at the method's own valence edge, and exchange atoms with graphite and O₂ molecules. They leave out what the glass itself gained, where undoing the defect shows a gain. An atom's spin or share is that in its Voronoi cell.", "charges_tried": ["+2", "+1", "0", "−1", "−2"], "site": "1 of 6", "place_angstrom": [10.83, 6.69, 7.71], "bonds_of_the_O_that_was_there_in_r2scan": "Hf at 2.06, Hf at 2.10, Hf at 2.23 Å", "the_host_cells_atoms_by_number_of_bonds_in_r2scan": {"Hf": {"5": 2, "6": 12, "7": 4, "8": 2}, "N": {"3": 13, "4": 7}, "O": {"2": 14, "3": 32, "4": 4}, "Si": {"4": 19, "5": 1}}, "structure_before_relaxing_made_from_the_r2scan_host": {"lattice_angstrom": [[10.863, -0.011, -0.057], [-0.015, 11.334, -0.1], [-0.055, -0.101, 10.907]], "positions_angstrom": {"Hf1": [5.56, 5.99, 1.09], "Hf2": [10.49, 3.2, 0.88], "Hf3": [9.52, 10.22, 4.13], "Hf4": [1.74, 9.05, 3.22], "Hf5": [0.62, 1.36, 3.34], "Hf6": [0.44, 8.53, 8.6], "Hf7": [5.23, 2.88, 7.37], "Hf8": [8.93, 10.75, 7.78], "Hf9": [5.59, 2.89, 0.11], "Hf10": [8.07, 7.49, 9.51], "Hf11": [2.62, 6.98, -0.05], "Hf12": [9.38, 11.02, 0.49], "Hf13": [0.85, 6.94, 5.87], "Hf14": [4.26, 0.03, 8.98], "Hf15": [10.67, 5.39, 9.51], "Hf16": [6.47, 11.1, 5.69], "Hf17": [3.27, 2.99, 2.27], "Hf18": [4.59, 8.29, 8.82], "Hf19": [2.56, 3.46, 9.36], "Hf20": [7.2, 9.18, 2.26], "N21": [7.0, 2.75, 9.11], "N22": [5.1, 4.14, 2.03], "N23": [2.23, 5.58, 9.17], "N24": [4.67, 9.85, 10.13], "N25": [9.68, 6.85, 2.06], "N26": [2.04, 5.26, 6.29], "N27": [10.22, 7.36, 10.27], "N28": [6.91, 11.38, 7.78], "N29": [9.02, 3.53, 5.25], "N30": [5.99, 0.71, 10.44], "N31": [1.25, 2.93, 7.61], "N32": [9.37, 4.76, 0.18], "N33": [6.93, 4.03, 6.92], "N34": [4.03, 9.88, 7.51], "N35": [10.29, 5.86, 4.64], "N36": [5.71, 10.43, 1.79], "N37": [9.92, 0.91, 4.51], "N38": [3.99, 7.01, 7.16], "N39": [10.77, 8.49, 4.27], "N40": [1.44, 8.73, 6.78], "O41": [5.97, 8.06, 5.44], "O42": [4.52, 6.98, 10.51], "O43": [7.49, 5.12, 2.25], "O44": [2.63, 1.54, 3.88], "O45": [8.59, 0.45, 9.8], "O46": [7.48, 9.78, 0.13], "O47": [3.98, 4.35, 7.9], "O48": [4.36, 6.35, 4.48], "O49": [6.58, 3.48, 4.19], "O50": [6.21, 7.43, 2.85], "O51": [7.31, 10.29, 3.91], "O52": [8.21, 5.63, 8.79], "O53": [10.8, 1.52, 9.41], "O54": [7.52, 6.92, 0.5], "O55": [7.28, 5.79, 4.95], "O56": [7.12, 2.6, 1.53], "O57": [4.32, 2.18, 9.01], "O58": [5.87, 4.69, 10.51], "O59": [2.36, 0.46, 9.53], "O60": [0.76, 3.68, 10.27], "O61": [2.21, 8.35, 9.6], "O62": [2.5, 11.21, 5.72], "O63": [3.27, 2.7, 5.91], "O64": [0.99, 5.91, 0.66], "O65": [4.84, 1.06, 6.47], "O66": [6.5, 8.06, 8.6], "O67": [8.31, 7.91, 4.08], "O68": [3.19, 10.23, 2.58], "O69": [9.93, 1.3, 1.49], "O70": [3.46, 3.32, 0.24], "O71": [1.38, 2.49, 1.76], "O72": [0.21, 10.65, 8.16], "O73": [9.12, 9.87, 2.11], "O74": [4.37, 1.33, 1.89], "O75": [9.16, 8.94, 8.51], "O76": [7.44, 1.4, 5.53], "O77": [3.6, 6.52, 1.88], "O78": [3.47, 8.83, 5.09], "O79": [0.75, 3.29, 4.92], "O80": [4.76, 11.59, 4.2], "O81": [8.56, 10.22, 5.97], "O82": [10.22, 3.71, 2.81], "O83": [2.68, 4.52, 3.42], "O84": [9.56, 3.7, 8.35], "O85": [0.22, 10.55, 10.66], "O86": [1.2, 8.28, 1.44], "O87": [1.98, 7.05, 3.89], "O88": [0.59, 10.74, 3.11], "O89": [9.6, 1.49, 7.09], "Si90": [9.81, 7.2, 3.74], "Si91": [3.15, 6.04, 3.4], "Si92": [1.84, 3.57, 6.14], "Si93": [4.4, 7.53, 5.61], "Si94": [0.8, 0.15, 9.53], "Si95": [2.78, 9.71, 6.39], "Si96": [9.0, 1.84, 5.51], "Si97": [4.45, 11.24, 2.57], "Si98": [10.89, 7.21, 0.93], "Si99": [6.84, 7.2, 4.36], "Si100": [6.62, 3.7, 2.58], "Si101": [10.59, 2.44, 8.05], "Si102": [8.58, 5.79, 1.21], "Si103": [3.05, 5.69, 7.61], "Si104": [5.96, 10.59, 0.13], "Si105": [7.14, 1.05, 9.25], "Si106": [7.87, 4.06, 8.36], "Si107": [10.3, 4.21, 4.35], "Si108": [3.53, 1.07, 5.26], "Si109": [7.45, 4.24, 5.35], "C110": [10.83, 6.69, 7.71]}}, "gap_in_hse06_ev": 4.63, "gap_in_r2scan_ev": 3.72, "levels": [{"charges": "+2/+1", "above_valence_edge_in_hse06_ev": 2.03, "below_conduction_edge_in_hse06_ev": 2.61, "above_valence_edge_in_r2scan_ev": 1.38}, {"charges": "+1/0", "above_valence_edge_in_hse06_ev": 2.46, "below_conduction_edge_in_hse06_ev": 2.18, "above_valence_edge_in_r2scan_ev": 1.85}, {"charges": "0/−1", "above_valence_edge_in_hse06_ev": 2.44, "below_conduction_edge_in_hse06_ev": 2.2, "above_valence_edge_in_r2scan_ev": 1.68, "notes_on_hse06": ["Here neither charge is the lowest anywhere in the gap."]}, {"charges": "−1/−2", "above_valence_edge_in_hse06_ev": 2.17, "below_conduction_edge_in_hse06_ev": 2.47, "above_valence_edge_in_r2scan_ev": 1.6}, {"charges": "+1/−1", "above_valence_edge_in_hse06_ev": 2.45, "below_conduction_edge_in_hse06_ev": 2.19, "above_valence_edge_in_r2scan_ev": 1.77}, {"charges": "0/−2", "above_valence_edge_in_hse06_ev": 2.3, "below_conduction_edge_in_hse06_ev": 2.33, "above_valence_edge_in_r2scan_ev": 1.64}, {"charges": "+1/−2", "above_valence_edge_in_hse06_ev": 2.35, "below_conduction_edge_in_hse06_ev": 2.28, "above_valence_edge_in_r2scan_ev": 1.71}], "vertical_levels": [{"from_charge": "+2", "to_charge": "+1", "above_valence_edge_in_hse06_ev": 3.13, "below_conduction_edge_in_hse06_ev": 1.5}, {"from_charge": "+1", "to_charge": "+2", "above_valence_edge_in_hse06_ev": 0.81, "below_conduction_edge_in_hse06_ev": 3.82}, {"from_charge": "+1", "to_charge": "0", "above_valence_edge_in_hse06_ev": 3.5, "below_conduction_edge_in_hse06_ev": 1.13}, {"from_charge": "0", "to_charge": "+1", "above_valence_edge_in_hse06_ev": 1.47, "below_conduction_edge_in_hse06_ev": 3.17}, {"from_charge": "−1", "to_charge": "0", "above_valence_edge_in_hse06_ev": 0.44, "below_conduction_edge_in_hse06_ev": 4.2}, {"from_charge": "−1", "to_charge": "−2", "above_valence_edge_in_hse06_ev": 3.07, "below_conduction_edge_in_hse06_ev": 1.56}, {"from_charge": "−2", "to_charge": "−1", "above_valence_edge_in_hse06_ev": 1.3, "below_conduction_edge_in_hse06_ev": 3.34}], "u_by_charge_in_hse06_ev": {"+1": 0.43, "0": -0.02, "−1": -0.27}, "states_in_hse06": [{"charge": "+2", "unpaired_electrons": 0, "carriers": "on or beside the defect", "lowest_of_the_charges_tried_at_fermi_levels": "below 2.03 eV", "formation_energy_in_r2scan_ev": 4.89, "correction_included_in_hse06_ev": 0.51, "bonds_of_the_added_C": "N at 1.31, Hf at 2.26, Hf at 2.29, Hf at 2.40 Å", "new_bonds_between_anions": ["N23–C110 at 1.31 Å"], "other_minima": [{"uncorrected_energy_over_this_in_hse06_ev": 0.24, "unpaired_electrons": 0}, {"uncorrected_energy_over_this_in_hse06_ev": 0.61, "unpaired_electrons": 2}], "unpaired_electrons_tried_in_either_method": [0, 2], "starts": {"HSE06": 3, "r²SCAN": 18}, "largest_force_ev_per_angstrom": 0.02, "relaxed_positions_of_atoms_that_moved_over_0.15_angstrom": {"Hf4": [1.75, 9.23, 3.57], "Hf5": [0.6, 1.52, 3.39], "Hf6": [0.41, 8.67, 8.74], "Hf7": [5.11, 2.77, 7.29], "Hf11": [3.08, 8.37, 0.65], "Hf12": [9.21, 11.14, 0.54], "Hf13": [1.0, 6.94, 5.74], "Hf14": [3.92, -0.12, 9.37], "Hf15": [11.03, 5.61, 9.94], "Hf19": [2.47, 2.97, 9.33], "N21": [6.81, 2.67, 9.03], "N23": [1.75, 5.85, 8.56], "N24": [4.45, 9.63, 10.51], "N26": [2.2, 5.13, 6.05], "N27": [10.15, 7.59, 10.39], "N28": [6.9, 11.32, 7.64], "N30": [5.83, 0.53, 10.32], "N31": [1.07, 2.97, 7.61], "N32": [9.53, 4.88, 0.24], "N33": [6.76, 3.96, 6.85], "N34": [3.88, 9.9, 7.78], "O42": [4.32, 7.01, 10.53], "O47": [3.76, 4.2, 8.11], "O52": [7.88, 5.64, 8.75], "O53": [10.59, 1.74, 9.49], "O57": [4.16, 1.83, 8.77], "O59": [2.09, 0.8, 9.73], "O60": [0.98, 3.78, 10.43], "O61": [2.06, 8.67, 9.86], "O63": [3.16, 2.54, 6.03], "O64": [1.31, 6.48, 0.61], "O65": [4.92, 1.09, 6.17], "O66": [6.47, 8.24, 8.78], "O68": [3.3, 9.87, 2.26], "O70": [3.58, 3.09, 0.13], "O72": [0.15, 10.77, 8.25], "O74": [4.23, 1.14, 1.84], "O75": [9.19, 8.81, 8.32], "O77": [3.78, 6.8, 1.99], "O78": [3.5, 8.8, 5.27], "O80": [4.6, 11.3, 4.12], "O83": [2.74, 4.61, 3.19], "O84": [9.33, 3.73, 8.32], "O85": [0.05, 10.69, 10.72], "O86": [1.15, 8.65, 1.7], "O88": [0.71, 10.87, 3.28], "Si94": [0.55, 0.33, 9.63], "Si95": [2.75, 9.67, 6.55], "Si97": [4.45, 11.07, 2.49], "Si98": [10.98, 7.53, 1.0], "Si101": [10.38, 2.54, 8.03], "Si103": [3.08, 5.55, 7.42], "Si105": [6.99, 0.94, 9.13], "Si106": [7.68, 4.06, 8.31], "C110": [11.61, 6.41, 7.9]}}, {"charge": "+1", "unpaired_electrons": 1, "carriers": "on or beside the defect", "lowest_of_the_charges_tried_at_fermi_levels": "above 2.03 eV and below 2.35 eV", "formation_energy_in_r2scan_ev": 6.26, "correction_included_in_hse06_ev": 0.12, "bonds_of_the_added_C": "N at 1.41, Hf at 2.19, Hf at 2.22, Hf at 2.29 Å", "new_bonds_between_anions": ["N23–C110 at 1.41 Å"], "atoms_with_most_spin": [{"atom": "C110", "spin": 0.46}, {"atom": "N23", "spin": 0.27, "from_the_added_atom_angstrom": 1.4, "bonds": "C at 1.41, Si at 1.73, Hf at 2.15, Hf at 2.67 Å"}], "unpaired_electrons_tried_in_either_method": [1, 3], "starts": {"HSE06": 1, "r²SCAN": 22}, "largest_force_ev_per_angstrom": 0.026, "relaxed_positions_of_atoms_that_moved_over_0.15_angstrom": {"Hf4": [1.74, 9.2, 3.64], "Hf11": [3.07, 8.39, 0.67], "Hf12": [9.26, 11.1, 0.54], "Hf14": [3.93, -0.05, 9.35], "Hf15": [11.02, 5.56, 9.93], "Hf19": [2.48, 3.17, 9.3], "N21": [6.86, 2.67, 9.04], "N23": [1.84, 5.68, 8.65], "N24": [4.42, 9.69, 10.51], "N26": [2.2, 5.15, 6.06], "N27": [10.14, 7.6, 10.4], "N30": [5.85, 0.55, 10.32], "N31": [1.1, 2.92, 7.59], "N32": [9.49, 4.85, 0.24], "N33": [6.8, 3.96, 6.85], "N34": [3.86, 9.95, 7.78], "O42": [4.35, 7.06, 10.58], "O47": [3.88, 4.26, 8.05], "O52": [7.9, 5.62, 8.75], "O53": [10.58, 1.7, 9.47], "O57": [4.2, 1.95, 8.84], "O59": [2.11, 0.83, 9.69], "O60": [0.92, 3.71, 10.45], "O61": [2.1, 8.59, 9.83], "O63": [3.2, 2.58, 6.01], "O64": [1.28, 6.43, 0.62], "O65": [4.92, 1.08, 6.22], "O66": [6.44, 8.23, 8.82], "O68": [3.27, 9.9, 2.29], "O70": [3.54, 3.18, 0.14], "O72": [0.16, 10.73, 8.28], "O74": [4.2, 1.16, 1.81], "O75": [9.21, 8.74, 8.27], "O77": [3.75, 6.82, 2.02], "O78": [3.59, 8.87, 5.24], "O80": [4.63, 11.38, 4.1], "O83": [2.73, 4.62, 3.2], "O84": [9.37, 3.72, 8.31], "O85": [0.14, 10.75, 10.78], "O86": [1.16, 8.6, 1.73], "O87": [2.08, 7.12, 3.99], "O88": [0.71, 10.85, 3.29], "Si94": [0.59, 0.32, 9.63], "Si97": [4.43, 11.1, 2.48], "Si98": [10.97, 7.5, 1.0], "Si101": [10.41, 2.51, 8.02], "Si103": [3.08, 5.58, 7.45], "Si105": [7.03, 0.94, 9.14], "C110": [11.64, 6.39, 8.0]}}, {"charge": "0", "unpaired_electrons": 0, "carriers": "on or beside the defect", "formation_energy_in_r2scan_ev": 8.11, "bonds_of_the_added_C": "N at 1.54, Hf at 2.15, Hf at 2.15, Hf at 2.24 Å", "new_bonds_between_anions": ["N23–C110 at 1.54 Å"], "other_minima": [{"uncorrected_energy_over_this_in_hse06_ev": 0.5, "unpaired_electrons": 2}], "unpaired_electrons_tried_in_either_method": [0, 2], "starts": {"HSE06": 2, "r²SCAN": 26}, "largest_force_ev_per_angstrom": 0.021, "relaxed_positions_of_atoms_that_moved_over_0.15_angstrom": {"Hf4": [1.72, 9.16, 3.66], "Hf11": [3.12, 8.45, 0.68], "Hf14": [3.98, 0.0, 9.28], "Hf15": [10.97, 5.52, 9.85], "N23": [1.95, 5.53, 8.71], "N24": [4.42, 9.74, 10.47], "N26": [2.22, 5.15, 6.06], "N27": [10.14, 7.57, 10.38], "N30": [5.88, 0.59, 10.34], "N34": [3.87, 9.94, 7.74], "N40": [1.38, 8.81, 6.66], "O42": [4.42, 7.13, 10.63], "O52": [7.95, 5.61, 8.74], "O53": [10.65, 1.64, 9.48], "O57": [4.18, 2.05, 8.88], "O59": [2.16, 0.61, 9.76], "O60": [0.88, 3.69, 10.42], "O61": [2.16, 8.53, 9.83], "O64": [1.22, 6.32, 0.6], "O65": [4.91, 1.06, 6.26], "O66": [6.43, 8.2, 8.81], "O68": [3.25, 9.94, 2.3], "O74": [4.22, 1.2, 1.8], "O75": [9.21, 8.72, 8.26], "O77": [3.73, 6.84, 2.03], "O78": [3.58, 8.9, 5.2], "O80": [4.64, 11.42, 4.1], "O83": [2.72, 4.63, 3.2], "O85": [0.1, 10.66, 10.76], "O86": [1.19, 8.54, 1.72], "O88": [0.69, 10.83, 3.28], "Si94": [0.63, 0.24, 9.63], "Si98": [10.99, 7.44, 0.98], "Si103": [3.09, 5.61, 7.44], "Si105": [7.06, 0.96, 9.15], "C110": [11.72, 6.4, 8.04]}}, {"charge": "−1", "unpaired_electrons": 1, "carriers": "on or beside the defect", "formation_energy_in_r2scan_ev": 9.79, "correction_included_in_hse06_ev": 0.14, "bonds_of_the_added_C": "Hf at 2.26, Hf at 2.27, Hf at 2.34, Hf at 2.41 Å", "atoms_with_most_spin": [{"atom": "C110", "spin": 0.69}], "unpaired_electrons_tried_in_either_method": [1], "starts": {"HSE06": 2, "r²SCAN": 23}, "largest_force_ev_per_angstrom": 0.027, "relaxed_positions_of_atoms_that_moved_over_0.15_angstrom": {"Hf6": [0.45, 8.69, 8.72], "Hf10": [8.39, 7.36, 9.23], "Hf12": [9.41, 10.86, 0.35], "Hf13": [0.69, 7.0, 6.02], "Hf15": [10.81, 5.37, 9.59], "Hf18": [4.93, 8.28, 8.71], "N34": [4.26, 9.84, 7.37], "N40": [1.55, 8.67, 6.9], "O42": [4.62, 7.05, 10.41], "O46": [7.45, 9.95, 0.25], "O52": [7.87, 5.51, 8.8], "O54": [7.62, 6.9, 0.34], "O58": [5.73, 4.69, 10.41], "O59": [2.41, 0.44, 9.34], "O64": [1.13, 5.96, 0.69], "O66": [6.81, 8.19, 8.41], "O69": [9.99, 1.17, 1.41], "O72": [0.22, 10.72, 8.02], "O75": [9.22, 9.35, 9.08], "O85": [0.34, 10.56, 10.53], "C110": [10.29, 6.84, 7.84]}}, {"charge": "−2", "unpaired_electrons": 0, "lowest_of_the_charges_tried_at_fermi_levels": "above 2.35 eV", "formation_energy_in_r2scan_ev": 11.39, "correction_included_in_hse06_ev": 0.58, "bonds_of_the_added_C": "Hf at 2.11, Hf at 2.21, Hf at 2.28, Hf at 2.33 Å", "unpaired_electrons_tried_in_either_method": [0], "starts": {"HSE06": 1, "r²SCAN": 8}, "largest_force_ev_per_angstrom": 0.026, "relaxed_positions_of_atoms_that_moved_over_0.15_angstrom": {"Hf1": [5.67, 6.0, 0.95], "Hf6": [0.44, 8.66, 8.78], "Hf10": [8.44, 7.35, 9.18], "Hf11": [2.76, 7.08, -0.1], "Hf12": [9.42, 10.85, 0.33], "Hf13": [0.58, 6.99, 6.15], "Hf14": [4.37, 0.0, 8.86], "Hf15": [10.85, 5.48, 9.58], "Hf18": [4.97, 8.27, 8.68], "N24": [4.78, 9.82, 10.0], "N27": [10.3, 7.4, 10.39], "N34": [4.28, 9.83, 7.34], "N40": [1.55, 8.66, 6.93], "O42": [4.67, 7.06, 10.39], "O45": [8.57, 0.59, 9.83], "O46": [7.45, 9.96, 0.26], "O52": [7.83, 5.5, 8.82], "O54": [7.62, 6.91, 0.35], "O58": [5.7, 4.67, 10.39], "O59": [2.41, 0.4, 9.29], "O64": [1.16, 6.03, 0.71], "O66": [6.85, 8.2, 8.37], "O69": [9.99, 1.17, 1.39], "O72": [0.18, 10.73, 8.01], "O75": [9.21, 9.37, 9.13], "O77": [3.76, 6.52, 1.78], "O82": [10.22, 3.56, 2.81], "O85": [0.35, 10.58, 10.53], "O86": [1.19, 8.42, 1.52], "O87": [1.99, 7.05, 3.65], "Si94": [0.85, 0.18, 9.38], "Si98": [11.0, 7.26, 1.02], "C110": [10.3, 6.88, 7.86]}}]}